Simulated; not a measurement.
{"formula": "SrAgPaS4", "space_group": "Imma", "property": "electric field gradients and quadrupole couplings", "method": {"name": "r²SCAN+rVV10", "program": "dft", "known_error": "In our tests on 74 crystals, 83 quadrupole couplings of various elements lay typically 10% from the measured ones, and within 25% four times in five, though small ones can be far off."}, "notes": ["The gradients are for atoms at rest. Vzz is the tensor's principal value of largest size. A coupling is the size of eQVzz/h, for the isotope's tabulated quadrupole moment Q (Stone, IAEA, INDC(NDS)-0833, 2021). A site's number counts its element's sites in the structure's order. The gradients are calculated with harder PAW data than usual, which can change the gradients at elements other than Pa by about a tenth.", "Spin–orbit coupling is left out, which can move the gradients at and beside Pa. In our tests it moved some heavy elements' by next to nothing, and Bi's in Bi₂Se₃ by over half.", "The remaining notes are on the crystal's structure and ground state.", "Few compounds of Pa have been made, so a missing competing phase is likelier than usual.", "r²SCAN+rVV10 puts Cu's and Ag's filled d levels too high, so such a compound's gap is typically 0.6 to 1.1 eV too narrow, and can close.", "With spin–orbit coupling a gap in r²SCAN+rVV10 is usually too narrow, so it needn't be nearer the real one than the gap without."], "structure": {"cell": {"a": 8.576, "b": 9.131, "c": 8.717}, "sites": [["Ag", "4a", 0, 0, 0], ["Sr", "4e", 0, 0.25, 0.6685], ["Pa", "4c", 0.25, 0.25, 0.25], ["S", "8h", 0, 0.071, 0.2969], ["S", "8i", 0.195, 0.25, 0.9615]], "relaxed_in": "r²SCAN+rVV10", "starting_structure": "a calculated one from the Alexandria database"}, "values": {"sites": {"Ag": {"Vzz_1e21_V_per_m2": -5.1, "asymmetry": 0.76}, "Sr": {"Vzz_1e21_V_per_m2": -4.28, "asymmetry": 0.43, "isotope": "87Sr", "quadrupole_coupling_size_MHz": 31.6, "highest_NQR_line_MHz": 5.18}, "Pa": {"Vzz_1e21_V_per_m2": 39.7, "asymmetry": 0.33, "Vzz_axis": "along b"}, "S1": {"Vzz_1e21_V_per_m2": 2.83, "asymmetry": 0.63, "isotope": "33S", "quadrupole_coupling_size_MHz": 4.74, "highest_NQR_line_MHz": 2.52}, "S2": {"Vzz_1e21_V_per_m2": 4.36, "asymmetry": 0.31, "isotope": "33S", "quadrupole_coupling_size_MHz": 7.31, "highest_NQR_line_MHz": 3.71}}}, "ground_state": {"method": "r²SCAN+rVV10", "program": "dft", "energy_above_hull_meV_per_atom": 27, "magnetic_order": "none"}, "run_times": {"this_property": ["r²SCAN+rVV10 single point with electric field gradients (14 atoms, 108 k-points, 800 eV cutoff): 31 s on 16 vCPUs (AMD EPYC)."]}}